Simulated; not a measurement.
{"formula": "Y4CTe2S", "space_group": "P2/m", "property": "band gap", "method": {"name": "HSE06, without phonons or spin–orbit coupling, but for the values that name the coupling", "program": "dft", "known_error": "In our tests HSE06 closed several narrow gaps, of up to 0.3 eV, and an optical one of 0.75 eV. A zero can also be false where the real crystal has a lower symmetry."}, "notes": ["The calculation keeps the crystal's symmetry, so it could miss a gap that needs orbitals or charges to order, or atoms to pair."], "structure": {"cell": {"a": 6.931, "b": 3.955, "c": 7.316, "beta": 108.14}, "sites": [["Y", "2m", 0.2401, 0, 0.802], ["Y", "2n", 0.2089, 0.5, 0.194], ["C", "1a", 0, 0, 0], ["Te", "1f", 0, 0.5, 0.5], ["Te", "1g", 0.5, 0, 0.5], ["S", "1e", 0.5, 0.5, 0]], "relaxed_in": "r²SCAN", "starting_structure": "a calculated one from the Alexandria database"}, "values": {"band_gap_eV": 0.0, "band_gap_with_spin_orbit_eV": 0.0}, "ground_state": {"method": "r²SCAN", "program": "dft", "energy_above_hull_meV_per_atom": 15, "band_gap_eV": 0.0, "band_gap_with_spin_orbit_eV": 0.0, "magnetic_order": "none"}, "notes_on_the_results": {"notes": ["When HSE06 is made self-consistent with spin–orbit coupling, there is still no gap."]}, "run_times": {"this_property": ["HSE06 single point with band energies (8 atoms, 80 k-points, bands at 9 k-points): 2.5 min on 16 vCPUs (AMD EPYC).", "r²SCAN+SOC single point with band energies (8 atoms, 140 k-points, with a search for the band edges over many further k-points): 21 s on 16 vCPUs (AMD EPYC).", "HSE06+SOC single point with band energies (8 atoms, 80 k-points, bands at 3 k-points): 36 min on 16 vCPUs (AMD EPYC).", "Together these used 10 vCPU-hours."]}}